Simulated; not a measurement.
{"formula": "Y3Al5O12", "space_group": "Ia-3d", "property": "a dopant's or impurity's charge states, levels and formation energy", "of": {"defect": "Cr on Al's site", "site": ["Al", "16a", 0, 0, 0]}, "series": ["Guests on Al's site in Y3Al5O12 (Ia-3d)", "Cr on Al's site in different crystals"], "results": {"r²SCAN": {"method": {"name": "r²SCAN supercell at one k-point, searched from several starting structures in PBEsol, corrected for its size, and set against HSE06's band edges", "program": "VASP 6.6.1 for the supercells and the alignment of the band edges, and our DFT code for the host's permittivities, gap in HSE06 and competing phases, with our own scripts for the search, the relaxations and the size correction", "known_error": "As it's run here, against 45 measured levels of 3d metals on a site (19 in Si or Ge), this method was 0.21 eV off on average, or 17% of the gap (101% at worst), and mostly too high, where guessing mid-gap is 24% off. Any that it didn't find in the gap (8) count as at its edge. That missed our pass mark, since it often mistook the change from one guest to another. As it's run here, 30 levels of 3d metals were 0.19 eV from measured ones on average, or 22% of their mean depth, and mostly too high. Any that it didn't find in the gap (1) count as at its edge. The tests of the method as it's run here weren't blind: the calculation, and our rules for which values count, were refined after results on those cases had been seen, though nothing was fitted to them. With earlier builds and no larger supercell, a blind test passed our mark on 28 levels of Ti to Cu, nearly all in tetrahedral semiconductors, whose depths were 0.18 eV from measured ones on average (21% of the mean depth), though both in gaps of over 3.5 eV were 0.8 eV too high. Formation energies were checked only for 8 interstitial 3d metals in Si, and were 0.43 eV (16%) from measured ones on average, and mostly too low.", "formation_energies": "They are VASP's, all lowered by 0.08 eV, which is our DFT code's difference from it on single points at a charge of 0, each with its own elements. That is because VASP's PAW files here are lighter."}, "values": {"host_band_gap_in_HSE06_eV": 6.25, "stable_charges": [3, 2, 1, 0, -1], "transition_levels": [{"charges": "+3/+2", "above_valence_band_eV": 0.05, "below_conduction_band_eV": 6.2}, {"charges": "+2/+1", "above_valence_band_eV": 0.91, "below_conduction_band_eV": 5.34}, {"charges": "+1/0", "above_valence_band_eV": 2.05, "below_conduction_band_eV": 4.2}, {"charges": "0/-1", "above_valence_band_eV": 6.09, "below_conduction_band_eV": 0.17}], "formation_energy_with_fermi_level_at_valence_band_top_eV": {"+3": -2.98, "+2": -2.93, "+1": -2.02, "0": 0.03, "-1": 6.12}, "formation_energy_with_fermi_level_in_mid_gap_eV": 0.03, "growth_for_these_energies": {"favours_the_defect": "most", "chemical_potentials_from_elements_at_0_K_eV": {"Cr": 0.0, "Al": -2.17}, "in_equilibrium_with": ["solid Y₃Al₃Cr₂O₁₂ from the Materials Project"]}, "unpaired_electrons": {"+3": 0, "+2": 1, "+1": 2, "0": 3, "-1": 4}, "capture_of_a_carrier": {"charge_before": 1, "captures": "electron", "zero_phonon_line_eV": 4.2, "relaxation_energy_eV": 0.96, "mean_phonon_energy_meV": 86, "huang_rhys_factor": 11.2, "classical_barrier_to_nonradiative_capture_eV": 2.72, "emission_peak_if_radiative_eV": 3.24, "emission_width_at_300_K_eV": 0.7}}, "bader_charges": {"method": "Bader's partition of r²SCAN's density in our DFT code, on VASP's structures and spins, in units of e. They are usually much smaller than formal charges.", "by_the_cell's_charge": {"+3": {"guest": 2.33, "atom_that_it_replaces": 2.61, "nearest_neighbours": [{"element": "O", "count": 6, "mean_charge": -1.28, "in_the_perfect_crystal": -1.64}]}, "+2": {"guest": 2.26, "atom_that_it_replaces": 2.61, "nearest_neighbours": [{"element": "O", "count": 6, "mean_charge": -1.36, "in_the_perfect_crystal": -1.64}]}, "+1": {"guest": 2.14, "atom_that_it_replaces": 2.61, "nearest_neighbours": [{"element": "O", "count": 6, "mean_charge": -1.45, "in_the_perfect_crystal": -1.64}]}, "0": {"guest": 1.88, "atom_that_it_replaces": 2.61, "nearest_neighbours": [{"element": "O", "count": 6, "mean_charge": -1.52, "in_the_perfect_crystal": -1.64}]}, "−1": {"guest": 1.53, "atom_that_it_replaces": 2.61, "nearest_neighbours": [{"element": "O", "count": 6, "mean_charge": -1.57, "in_the_perfect_crystal": -1.64}]}}}, "second_code": {"method": "Our DFT code repeated the stable states in r²SCAN as single points on VASP's structures and spins, with its own PAW files and its own energies of the elements. It then searched each for a lower electronic state, with the spin free and the atoms held. The structures, the band edges, any change in a larger supercell and any hydrogen-like estimate are taken from the first calculation, so those aren't checked.", "levels_above_valence_band": {"(+3/+2)": {"VASP_eV": 0.05, "dft_eV": 0.05, "difference_as_percent_of_the_gap": 0.0}, "(+2/+1)": {"VASP_eV": 0.91, "dft_eV": 0.91, "difference_as_percent_of_the_gap": -0.1}, "(+1/0)": {"VASP_eV": 2.05, "dft_eV": 2.04, "difference_as_percent_of_the_gap": -0.1}, "(0/−1)": {"VASP_eV": 6.09, "dft_eV": 6.09, "difference_as_percent_of_the_gap": 0.1}}, "formation_energy_from_the_elements_in_mid_gap": {"VASP_eV": 2.29, "dft_eV": 2.2, "difference_as_percent": -3.6}, "search_by_charge": {"+3": "It found no state more than 0.05 eV lower.", "+2": "It found no state more than 0.05 eV lower.", "+1": "It found no state more than 0.05 eV lower.", "0": "It found no state more than 0.05 eV lower.", "−1": "It found no state more than 0.05 eV lower."}}, "g0w0": {"method": "Our DFT code ran G₀W₀ from r²SCAN, without spin–orbit coupling, on the host's own cell, with a k-mesh of 2×2×2, and on the defect's closed shells, with the supercell's 80 sites and one k-point. A closed shell's quasiparticle gives the level with the atoms held, and our own code corrects that for the cell's size, taking its charge as a point. VASP's energy of the relaxation that follows is added where an electron leaves, and subtracted where one arrives. A level that takes several electrons at once is the mean of its steps. These levels weren't converged in the cell's size or checked against measurements, and a d or f level can depend strongly on the functional from which G₀W₀ starts.", "host's_gap_eV": 7.38, "levels": {"(+3/+2)": {"r²SCAN's_level_as_percent_of_HSE06's_gap": 1, "doubt": "Our DFT code warned of this quasiparticle, or it mixes several of r²SCAN's orbitals.", "G₀W₀'s_level_above_its_valence_band_eV": 0.3, "as_percent_of_its_gap": 4, "steps": [{"from_charge": 3, "to_charge": 2, "G₀W₀'s_level_with_the_atoms_held_eV": 0.91, "r²SCAN's_relaxation_energy_eV": 0.61}]}}}}, "HSE06": {"method": {"name": "HSE06 supercell at one k-point, with the atoms relaxed from where r²SCAN left them after a search in PBEsol, and also from where the other hybrid did, and corrected for its size", "program": "Our DFT code, after the semilocal runs in VASP 6.6.1, with our own scripts for the search, the relaxations and the size correction", "known_error": "As it's run here, against 45 measured levels of 3d metals on a site (19 in Si or Ge), this method was 0.18 eV off on average, or 16% of the gap (101% at worst), where guessing mid-gap is 24% off. Any that it didn't find in the gap (7) count as at its edge. That missed our pass mark, since it often mistook the change from one guest to another. As it's run here, 30 levels of 3d metals were 0.18 eV from measured ones on average, or 21% of their mean depth. Any that it didn't find in the gap (5) count as at its edge. The tests of the method as it's run here weren't blind: the calculation, and our rules for which values count, were refined after results on those cases had been seen, though nothing was fitted to them."}, "values": {"host_band_gap_eV": 6.28, "stable_charges": [2, 1, 0, -1], "transition_levels": [{"charges": "+2/+1", "above_valence_band_eV": 0.2, "below_conduction_band_eV": 6.09}, {"charges": "+1/0", "above_valence_band_eV": 1.61, "below_conduction_band_eV": 4.68}, {"charges": "0/-1", "above_valence_band_eV": 5.75, "below_conduction_band_eV": 0.53}], "capture_of_a_carrier": {"charge_before": 1, "captures": "electron", "zero_phonon_line_eV": 4.68, "relaxation_energy_eV": 1.06, "mean_phonon_energy_meV": 88, "huang_rhys_factor": 12.0, "classical_barrier_to_nonradiative_capture_eV": 3.08, "emission_peak_if_radiative_eV": 3.61, "emission_width_at_300_K_eV": 0.75}}}, "DD-RSH-CAM": {"method": {"name": "DD-RSH-CAM supercell at one k-point, with the atoms relaxed from where r²SCAN left them after a search in PBEsol, and corrected for its size", "program": "Our DFT code, after the semilocal runs in VASP 6.6.1, with our own scripts for the search, the relaxations and the size correction", "known_error": "As it's run here, against 42 measured levels of 3d metals on a site (19 in Si or Ge), this method was 0.23 eV off on average, or 19% of the gap (89% at worst), where guessing mid-gap is 24% off. Any that it didn't find in the gap (7) count as at its edge. That missed our pass mark, since it often mistook the change from one guest to another. It gave no value for 3 more. As it's run here, 27 levels of 3d metals were 0.44 eV from measured ones on average, or 51% of their mean depth. We count that as a miss. Any that it didn't find in the gap (7) count as at its edge. It gave no value for 3 more, which may be the harder ones. The tests of the method as it's run here weren't blind: the calculation, and our rules for which values count, were refined after results on those cases had been seen, though nothing was fitted to them."}, "values": {"host_band_gap_eV": 8.08, "stable_charges": [3, 1, 0, -1], "transition_levels": [{"charges": "+3/+1", "above_valence_band_eV": 0.67, "below_conduction_band_eV": 7.41}, {"charges": "+1/0", "above_valence_band_eV": 1.96, "below_conduction_band_eV": 6.12}, {"charges": "0/-1", "above_valence_band_eV": 6.74, "below_conduction_band_eV": 1.34}], "capture_of_a_carrier": {"charge_before": 1, "captures": "electron", "zero_phonon_line_eV": 6.12, "relaxation_energy_eV": 1.12, "mean_phonon_energy_meV": 90, "huang_rhys_factor": 12.5, "classical_barrier_to_nonradiative_capture_eV": 5.58, "emission_peak_if_radiative_eV": 5.0, "emission_width_at_300_K_eV": 0.77}}}}, "formation_energy_from_the_elements_in_mid_gap": {"about": "The guest comes from its element at 0 K, and any atom that it replaces returns to its own, so no compound limits their chemical potentials. The Fermi level is in the middle of HSE06's gap, and each method has its own lowest charge there. The elements have r²SCAN's structures and magnetic orders in each method, but for weak moments and moves worth under 0.05 eV, and any change that r²SCAN found in a larger supercell is added in each. Unless it's noted otherwise, the r²SCAN and rev-vdW-DF2 values are VASP's, shifted by our DFT code's difference from it on single points in r²SCAN. The HSE06 value comes from the same code and supercells as its levels, with no dispersion forces. The rev-vdW-DF2 value comes from single points in VASP on r²SCAN's structures and spins, at each charge within 0.5 eV of the lowest in r²SCAN. HSE06's and rev-vdW-DF2's formation energies haven't been checked against measurements. HSE06's value rests on elemental Cr, and a hybrid is poorly suited to a magnetic metal.", "r²SCAN": {"program": "VASP, shifted towards our DFT code", "charge": 0, "energy_eV": 2.2}, "HSE06": {"program": "our DFT code", "charge": 0, "energy_eV": 1.9, "by_charge_with_fermi_level_at_valence_band_top_eV": {"+2": 0.1, "+1": 0.29, "0": 1.9, "−1": 7.66}}, "rev-vdW-DF2": {"program": "VASP, shifted towards our DFT code", "charge": 0, "energy_eV": 2.81}, "agreement": {"on_the_sign": "they agree", "spread_eV": 0.91, "spread_as_percent_of_the_mean_size": 40}}, "explaining_quantities": {"about": "These are for the first supercell, and the charges that came out stable, except those whose energy is only an estimate. Each functional relaxes from the last one's structure, and stops once it's predicted to gain under 8 meV more (16 in r²SCAN, after its first step), so distances may be a few hundredths of an Å off its own minimum, or still the last one's. One k-point can split bonds that should be equal, by as much as 6% for a soft centre in a narrow gap, and so a splitting of that size doesn't show a real distortion. A guest's move off its site may be false too. Orbitals are Kohn–Sham ones at the supercell's one k-point, which misses the band edges, and count from that functional's own valence-band top with no correction for the cell's charge, so they aren't transition levels. The nearest atoms needn't all be bonded.", "host_band_edges_on_r²SCAN's_structure_with_the_mean_potentials_aligned": {"r²SCAN": {"valence_band_top_eV": 0.0, "conduction_band_bottom_eV": 5.12}, "HSE06": {"valence_band_top_eV": -0.83, "conduction_band_bottom_eV": 5.42}}, "host_static_permittivity_in_r²SCAN_principal_values": [11.2, 11.2, 11.2], "r²SCAN": {"moments_and_shares": "within VASP's atomic spheres", "nearest_atoms_of_the_replaced_atom_Å": {"O": [1.92, 1.92, 1.92, 1.92, 1.92, 1.92]}, "by_charge": {"+3": {"no_atom_moved_in_this_functional": true, "nearest_atoms_Å": {"O": [1.84, 1.84, 1.84, 1.84, 1.85, 1.85]}, "guest_off_its_site_Å": 0.0, "largest_move_of_a_host_atom_Å": 0.1, "the_cell's_moment_μB": 0, "highest_filled_orbital": {"eV": -0.19, "percent_on_the_guest": 0}, "lowest_empty_orbital": {"eV": 0.33, "percent_on_the_guest": 69}}, "+2": {"no_atom_moved_in_this_functional": true, "nearest_atoms_Å": {"O": [1.87, 1.87, 1.87, 1.87, 1.87, 1.87]}, "guest_off_its_site_Å": 0.0, "largest_move_of_a_host_atom_Å": 0.07, "the_cell's_moment_μB": 1, "moment_on_the_guest_μB": 1.11, "highest_filled_orbital": {"eV": -0.05, "percent_on_the_guest": 47}, "lowest_empty_orbital": {"eV": 0.69, "percent_on_the_guest": 68}}, "+1": {"no_atom_moved_in_this_functional": true, "nearest_atoms_Å": {"O": [1.91, 1.91, 1.91, 1.91, 1.94, 1.94]}, "guest_off_its_site_Å": 0.0, "largest_move_of_a_host_atom_Å": 0.05, "the_cell's_moment_μB": 2, "moment_on_the_guest_μB": 1.87, "highest_filled_orbital": {"eV": 0.56, "percent_on_the_guest": 65}, "lowest_empty_orbital": {"eV": 1.33, "percent_on_the_guest": 77}}, "0": {"nearest_atoms_Å": {"O": [1.99, 1.99, 1.99, 1.99, 1.99, 1.99]}, "guest_off_its_site_Å": 0.0, "largest_move_of_a_host_atom_Å": 0.07, "the_cell's_moment_μB": 3, "moment_on_the_guest_μB": 2.64, "highest_filled_orbital": {"eV": 1.58, "percent_on_the_guest": 79}, "lowest_empty_orbital": {"eV": 5.21, "percent_on_the_guest": 59}}, "-1": {"nearest_atoms_Å": {"O": [2.04, 2.04, 2.12, 2.12, 2.15, 2.15]}, "guest_off_its_site_Å": 0.0, "largest_move_of_a_host_atom_Å": 0.24, "the_cell's_moment_μB": 4, "moment_on_the_guest_μB": 3.31, "highest_filled_orbital": {"eV": 5.11, "percent_on_the_guest": 79}, "lowest_empty_orbital": {"eV": 5.42, "percent_on_the_guest": 0}}}}, "HSE06": {"moments_and_shares": "Hirshfeld's and Voronoi's, in our DFT code", "nearest_atoms_of_the_replaced_atom_Å": {"O": [1.93, 1.93, 1.92, 1.93, 1.93, 1.93]}, "by_charge": {"+2": {"nearest_atoms_Å": {"O": [1.85, 1.85, 1.85, 1.85, 1.85, 1.86]}, "guest_off_its_site_Å": 0.0, "largest_move_of_a_host_atom_Å": 0.09, "the_cell's_moment_μB": 1, "moment_on_the_guest_μB": 1.05, "highest_filled_orbital": {"eV": -0.18, "percent_on_the_guest": 0}, "lowest_empty_orbital": {"eV": 1.85, "percent_on_the_guest": 66}}, "+1": {"nearest_atoms_Å": {"O": [1.89, 1.9, 1.9, 1.9, 1.93, 1.93]}, "guest_off_its_site_Å": 0.0, "largest_move_of_a_host_atom_Å": 0.05, "the_cell's_moment_μB": 2, "moment_on_the_guest_μB": 1.88, "highest_filled_orbital": {"eV": -0.08, "percent_on_the_guest": 30}, "lowest_empty_orbital": {"eV": 2.83, "percent_on_the_guest": 74}}, "0": {"nearest_atoms_Å": {"O": [1.98, 1.98, 1.98, 1.98, 1.98, 1.98]}, "guest_off_its_site_Å": 0.0, "largest_move_of_a_host_atom_Å": 0.06, "the_cell's_moment_μB": 3, "moment_on_the_guest_μB": 2.74, "highest_filled_orbital": {"eV": 0.96, "percent_on_the_guest": 64}, "lowest_empty_orbital": {"eV": 6.5, "percent_on_the_guest": 7}}, "-1": {"nearest_atoms_Å": {"O": [2.03, 2.03, 2.13, 2.13, 2.2, 2.2]}, "guest_off_its_site_Å": 0.0, "largest_move_of_a_host_atom_Å": 0.29, "the_cell's_moment_μB": 4, "moment_on_the_guest_μB": 3.56, "highest_filled_orbital": {"eV": 4.51, "percent_on_the_guest": 73}, "lowest_empty_orbital": {"eV": 6.58, "percent_on_the_guest": 0}}}}, "DD-RSH-CAM": {"moments_and_shares": "Hirshfeld's and Voronoi's, in our DFT code", "nearest_atoms_of_the_replaced_atom_Å": {"O": [1.92, 1.92, 1.92, 1.92, 1.92, 1.92]}, "by_charge": {"+3": {"nearest_atoms_Å": {"O": [1.82, 1.82, 1.88, 2.01, 2.05]}, "guest_off_its_site_Å": 0.2, "largest_move_of_a_host_atom_Å": 0.3, "the_cell's_moment_μB": 0, "moment_on_the_guest_μB": 1.94, "highest_filled_orbital": {"eV": -0.18, "percent_on_the_guest": 0}, "lowest_empty_orbital": {"eV": 3.68, "percent_on_the_guest": 3}}, "+1": {"nearest_atoms_Å": {"O": [1.9, 1.9, 1.9, 1.9, 1.92, 1.92]}, "guest_off_its_site_Å": 0.0, "largest_move_of_a_host_atom_Å": 0.06, "the_cell's_moment_μB": 2, "moment_on_the_guest_μB": 1.92, "highest_filled_orbital": {"eV": -0.14, "percent_on_the_guest": 0}, "lowest_empty_orbital": {"eV": 5.1, "percent_on_the_guest": 77}}, "0": {"nearest_atoms_Å": {"O": [1.98, 1.98, 1.98, 1.98, 1.98, 1.98]}, "guest_off_its_site_Å": 0.0, "largest_move_of_a_host_atom_Å": 0.06, "the_cell's_moment_μB": 3, "moment_on_the_guest_μB": 2.78, "highest_filled_orbital": {"eV": 0.02, "percent_on_the_guest": 19}, "lowest_empty_orbital": {"eV": 8.33, "percent_on_the_guest": 1}}, "-1": {"nearest_atoms_Å": {"O": [2.04, 2.04, 2.12, 2.12, 2.2, 2.2]}, "guest_off_its_site_Å": 0.0, "largest_move_of_a_host_atom_Å": 0.3, "the_cell's_moment_μB": 4, "moment_on_the_guest_μB": 3.62, "highest_filled_orbital": {"eV": 3.81, "percent_on_the_guest": 68}, "lowest_empty_orbital": {"eV": 8.4, "percent_on_the_guest": 0}}}}}, "structure": {"host": {"relaxed_in": "r²SCAN", "relaxed_by": "our DFT code", "cell": {"a": 12.01}, "sites": [["Y", "24c", 0.125, 0, 0.25], ["Al", "16a", 0, 0, 0], ["Al", "24d", 0.375, 0, 0.25], ["O", "96h", 0.0307, 0.0504, 0.649]], "starting_structure": "a measured one from the Crystallography Open Database"}, "defect_in_r²SCAN": {"supercell_vectors_Å": [[6.005, 6.005, -6.005], [6.005, 6.005, 6.005], [6.005, -6.005, -6.005]], "the_16_nearest_atoms_from_the_guest_by_charge_Å": {"+3": [["O", -0.54, -1.72, 0.39], ["O", 0.54, 1.72, -0.39], ["O", -0.39, 0.54, 1.72], ["O", 1.72, -0.39, 0.54], ["O", 0.39, -0.54, -1.72], ["O", -1.72, 0.39, -0.54], ["Al", 1.53, 0.02, -3.03], ["Al", -3.03, 1.53, 0.02], ["Al", 0.02, -3.03, 1.53], ["Al", -1.53, -0.02, 3.03], ["Al", 3.04, -1.53, -0.02], ["Al", -0.02, 3.04, -1.53], ["Y", 0.0, -3.09, -1.53], ["Y", 1.53, 0.01, 3.1], ["Y", -1.54, 0.0, -3.09], ["Y", -3.1, -1.53, -0.01]], "+2": [["O", 1.74, -0.38, 0.55], ["O", -0.55, -1.74, 0.38], ["O", 0.38, -0.55, -1.75], ["O", -1.75, 0.38, -0.55], ["O", -0.38, 0.56, 1.75], ["O", 0.55, 1.75, -0.38], ["Al", 1.52, 0.02, -3.02], ["Al", 3.02, -1.52, -0.02], ["Al", 0.02, -3.02, 1.53], ["Al", -1.53, -0.02, 3.02], ["Al", -0.02, 3.03, -1.53], ["Al", -3.03, 1.53, 0.02], ["Y", 1.52, 0.01, 3.07], ["Y", 0.0, 3.07, 1.53], ["Y", -0.01, -3.07, -1.53], ["Y", 3.07, 1.53, 0.01]], "+1": [["O", -0.38, 0.58, 1.77], ["O", -1.77, 0.38, -0.59], ["O", 1.77, -0.38, 0.59], ["O", 0.38, -0.59, -1.78], ["O", -0.61, -1.8, 0.37], ["O", 0.61, 1.81, -0.37], ["Al", 3.02, -1.52, -0.01], ["Al", 0.01, -3.02, 1.51], ["Al", -0.01, 3.02, -1.51], ["Al", -1.52, -0.02, 3.02], ["Al", 1.52, 0.02, -3.02], ["Al", -3.02, 1.52, 0.01], ["Y", 3.03, 1.52, 0.0], ["Y", -3.03, -1.52, 0.0], ["Y", -0.01, -3.04, -1.51], ["Y", 1.51, 0.0, 3.04]], "0": [["O", 0.37, -0.65, -1.85], ["O", -1.85, 0.37, -0.65], ["O", 1.84, -0.37, 0.65], ["O", -0.37, 0.65, 1.85], ["O", -0.65, -1.85, 0.37], ["O", 0.65, 1.85, -0.37], ["Y", -1.51, 0.0, -3.01], ["Y", 3.02, 1.5, 0.0], ["Y", -3.01, -1.51, 0.0], ["Y", 0.0, 3.02, 1.5], ["Y", 0.0, -3.02, -1.51], ["Y", 1.51, 0.0, 3.02], ["Al", 1.51, 0.0, -3.03], ["Al", 3.03, -1.51, 0.0], ["Al", -3.03, 1.51, 0.0], ["Al", -1.51, 0.0, 3.03]], "-1": [["O", -1.88, 0.38, -0.69], ["O", 1.89, -0.38, 0.68], ["O", -0.72, -1.95, 0.38], ["O", 0.73, 1.95, -0.38], ["O", -0.38, 0.75, 1.98], ["O", 0.38, -0.75, -1.98], ["Y", -2.99, -1.5, -0.01], ["Y", 1.48, 0.02, 3.0], ["Y", 2.99, 1.5, 0.0], ["Y", -1.48, -0.02, -3.0], ["Y", -0.01, -3.0, -1.5], ["Y", 0.02, 3.0, 1.5], ["Al", -3.03, 1.51, -0.01], ["Al", 3.04, -1.51, 0.0], ["Al", -0.01, -3.06, 1.51], ["Al", 0.02, 3.06, -1.52]]}}}, "notes": {"on all the methods": ["Charges from +3 to −1 were calculated, in a supercell of 80 atoms whose images lie 10.4 Å apart. There, at one mean-value k-point, away from Γ, VASP relaxed 99 defect structures with PBEsol, and then, with r²SCAN, the best at each charge that the defect held. A relaxation stops, often at its first step in the second functional, once it is predicted to gain under 4 meV more in the first or 8 meV in the second (16 after its first step), and that gain is counted. One that runs out of steps may have up to 50 meV left. The size correction (after Kumagai and Oba) uses a static permittivity of 11.2. Of the structures in PBEsol, 28 began from random distortions on the reported site, at charges of +3, +2, +1, 0 and −1. Where PBEsol left other forms near the best there, the lowest few were relaxed in r²SCAN too. That stage found no clearly lower state that is counted. Each of two sites of Al had its own search through the charges. The numbers here are for the site Al1, on which the defect costs least in r²SCAN, to within 0.05 eV, at a charge of 0.", "With r²SCAN, VASP also ran the states that are stable or nearly so in a larger supercell, of 160 atoms whose images lie 12.0 Å apart, but not every run there finished and came to rest. So they all keep the first cell's energies.", "The levels on the other site are only for information, and are from r²SCAN's energies, counted from HSE06's valence-band top. On Al2 it costs 1.09 eV more in mid-gap, and has (+3/+2) at 1.04 eV; (+2/+1) at 1.82 eV; (+1/0) at 3.60 eV; (0/−1) at 4.87 eV; (−1/−2) at 5.99 eV.", "Only the nearest neighbours are listed, so longer bonds may be left out.", "An element's sites are numbered in the order in which the structure lists them.", "Every value leaves out spin–orbit coupling, which in r²SCAN hardly changes the host's gap.", "The host was relaxed with its symmetry kept. On a coarser k-mesh that both codes took, VASP's gap with the supercell's PAW files differs from our DFT code's in HSE06 by +0.012 eV (+0.2%).", "DD-RSH-CAM's share of exact exchange comes from the electronic permittivity in r²SCAN, and wasn't made self-consistent. Fitted to the screening in the random-phase approximation on r²SCAN's bands, its inverse range is 1.45 Å⁻¹.", "The search can still miss a lower structure. In 91 settled defects of a random sample, twelve further random starting structures at each charge that they held lowered the least energy at some Fermi level by over 0.1 eV in 11, in r²SCAN's first supercell. The median of those falls was 0.4 eV (17% of the gap), and the largest 1.9 eV. Counting unstable charges too, 27 of 424 states fell by over 0.1 eV. This record's values include no such further random structures.", "To scale any error here, 0.1 eV is 1.6% of this crystal's gap in HSE06. The tests and other runs of ours that the methods' notes cite mostly used earlier builds of the programs."], "on r²SCAN": ["Aligned by the mean electrostatic potential, HSE06's valence-band top lies 0.83 eV below r²SCAN's, and its conduction-band bottom 0.31 eV above r²SCAN's, whose gap is 5.12 eV with the supercell's settings. Unless it is said below, a deep level stays put while those edges move, so its depth changes by that edge's shift.", "At a charge of +3, it has 6 O at 1.84 Å, where Al had 6 O at 1.92 Å. At a charge of +2, with one unpaired electron and 84% of the atoms' spin on one Cr, it has 6 O at 1.87 Å, where Al had 6 O at 1.92 Å. At a charge of +1, with two unpaired electrons and 93% of the atoms' spin on one Cr, it has 6 O at 1.91 to 1.94 Å, where Al had 6 O at 1.92 Å. At a charge of 0, with three unpaired electrons and 97% of the atoms' spin on one Cr, it has 6 O at 1.99 Å, where Al had 6 O at 1.92 Å. At a charge of −1, with four unpaired electrons and 95% of the atoms' spin on one Cr, it has 6 O at 2.04 to 2.15 Å, where Al had 6 O at 1.92 Å.", "At a charge of +1 the defect can capture an electron from the conduction-band bottom, which frees 4.20 eV. The atoms then move, by 1.1 amu^½ Å in mass-weighted distance, and give 0.96 eV to phonons, so the emission peaks at 3.24 eV. Of that relaxation, 0.42 eV is the correction for the cell's size, mostly for the ions' polarisation beyond it. The motion and its forces are only those within the cell. By the forces that set off that motion, the phonons' mean energy is 86 meV, and so the Huang–Rhys factor is 11. That makes the band 0.68 eV wide at half its height in the cold, and 0.70 eV at 300 K. The two states' parabolas cross 2.7 eV up, which is the classical barrier to capture without light. Any error in HSE06's gap passes into these energies. Stiff modes rule the phonons' mean energy, so the Huang–Rhys factor is a lower bound. This isn't the light of a transition within Cr's own d or f shells, which wasn't calculated. The electron is taken from its band's edge, though by this method it first traps itself in this crystal, by perhaps 0.25 eV, which would lower the zero-phonon line by as much. In our tests of an earlier version of this method in GaN, emission peaks were 0.15 to 0.9 eV too low, or 4 to 26% of its gap.", "At a charge of +1 and −1 at least one starting structure didn't settle, or moved atoms too far out for this cell, and is left out. Where Cr has a partly filled d or f shell, its levels are less sure, since r²SCAN misplaces such a shell. That near the valence-band top, and at so high a charge, (+3/+2) may not lie in the gap at all, given the error of the correction for the cell's size.", "O₂ is taken as no richer than at 1000 K and 1 bar, and all else is at 0 K. With the Fermi level less than 2.02 eV above the valence-band top, or less than 0.13 eV below the conduction-band bottom, its energy is below zero, so it would form until it had pushed the Fermi level back.", "The size correction reaches 1.8 eV, so the energy at a charge of +3 is less sure. The level (+3/+2) lies inside r²SCAN's own valence band, and would leave the gap if it moved with that edge to HSE06's. The level (0/−1) lies inside r²SCAN's own conduction band, and would leave the gap if it moved with that edge to HSE06's. By this method, the last hole at a charge of +3 is bound hardly more deeply, if at all, than one that traps itself in the perfect crystal, which gains 0.66 eV with its self-interaction avoided. So it may belong or pass to the host, and that charge may not be stable. By this method, the last electron at a charge of −1 is bound hardly more deeply, if at all, than one that traps itself in the perfect crystal, which gains perhaps 0.25 eV with its self-interaction avoided. So it may belong or pass to the host, and that charge may not be stable. HSE06 often makes so wide a gap too narrow, by a few tenths of an eV or, in the widest, by over 2 eV, so levels may lie further from one edge or both than is given, and one just inside the true gap may be missed. The edges' error also passes into the formation energies of charged states, and of those with a shallow or localised carrier.", "The chemical potentials rest on energies at 0 K in r²SCAN, by our DFT code, of the elements, the host and any competing phases, each relaxed within its symmetry and searched for lower magnetic states in small cells. Those phases were picked from lists of known and predicted crystals by earlier calculations and learned potentials' estimates, so one may have been missed. Unmeasured cells that seem to be only the host with a little of the guest weren't counted.", "The formation energy depends only on the difference between the two chemical potentials, and other pairs may give the same.", "The potentials depend on a compound of which our lists have no measured structure. If it isn't really so stable, the defect would usually cost less."], "on HSE06": ["Our DFT code then relaxed the perfect cell and six of the defect's structures in HSE06, on the same lattice. The perfect cell's atoms moved by up to 0.01 Å, which gained 0.02 eV, and the defect's structures were given the same moves beforehand. The valence-band top and the gap of 6.28 eV are HSE06's by our DFT code for the crystal's own cell, whose atoms were relaxed likewise, but on a k-mesh and with its symmetry kept. That widened the gap by 0.03 eV.", "At each structure's end our DFT code searched for a lower electronic state, with the net spin free. The atoms were held in that search, so it can miss a state that is lower only once they have moved. For the states that count it found none more than 0.03 eV lower.", "At a charge of +3 the defect was also relaxed from the structure and spin that it has in DD-RSH-CAM, which gave no clearly lower state that it holds tightly.", "As the Fermi level rises through the gap, the defect's charge goes from +2 to +1, then 0, then −1. (+2/+1) lies 0.20 eV above the valence-band top and 6.09 eV below the conduction-band bottom. (+1/0) lies 1.61 eV above the valence-band top and 4.68 eV below the conduction-band bottom. (0/−1) lies 5.75 eV above the valence-band top and 0.53 eV below the conduction-band bottom.", "Counting from the valence-band top, the study from r²SCAN's energies, in HSE06's gap of 6.25 eV on r²SCAN's structure, has (+3/+2) at 0.05 eV; (+2/+1) at 0.91 eV; (+1/0) at 2.05 eV; (0/−1) at 6.09 eV.", "At a charge of +2, with one unpaired electron and 93% of the atoms' spin on one Cr, it has 6 O at 1.85 Å, where Al had 6 O at 1.93 Å. At a charge of +1, with two unpaired electrons and 93% of the atoms' spin on one Cr, it has 6 O at 1.89 to 1.93 Å, where Al had 6 O at 1.93 Å. At a charge of 0, with three unpaired electrons and 91% of the atoms' spin on one Cr, it has 6 O at 1.98 Å, where Al had 6 O at 1.93 Å. At a charge of −1, with four unpaired electrons and 89% of the atoms' spin on one Cr, it has 6 O at 2.03 to 2.20 Å, where Al had 6 O at 1.93 Å.", "The defect's own relaxation in HSE06 gained 0.10 eV at +3, 0.03 eV at +2, 0.01 eV at +1, 0.01 eV at 0 and 0.03 eV at −1.", "At a charge of +1 the defect can capture an electron from the conduction-band bottom, which frees 4.68 eV. The atoms then move, by 1.2 amu^½ Å in mass-weighted distance, and give 1.06 eV to phonons, so the emission peaks at 3.61 eV. Of that relaxation, 0.42 eV is the correction for the cell's size, mostly for the ions' polarisation beyond it. The motion and its forces are only those within the cell. By the forces that set off that motion, the phonons' mean energy is 88 meV, and so the Huang–Rhys factor is 12. That makes the band 0.72 eV wide at half its height in the cold, and 0.75 eV at 300 K. The two states' parabolas cross 3.1 eV up, which is the classical barrier to capture without light. Any error in HSE06's gap passes into these energies. Stiff modes rule the phonons' mean energy, so the Huang–Rhys factor is a lower bound. This isn't the light of a transition within Cr's own d or f shells, which wasn't calculated. This hybrid's light, as it's calculated here, wasn't checked against measurement.", "At a charge of +1 and −1 at least one starting structure didn't settle, or moved atoms too far out for this cell, and is left out. Where Cr has a partly filled d or f shell, its levels are less sure, since its starting structures and spins come from semilocal functionals, and a hybrid too can misplace such a shell. That near the valence-band top, and at so high a charge, (+2/+1) may not lie in the gap at all, given the error of the correction for the cell's size.", "In the study in r²SCAN, the last electron at a charge of −1 is bound hardly more deeply, if at all, than one that traps itself in the perfect crystal, which gains perhaps 0.25 eV with its self-interaction avoided. So it may belong or pass to the host, and that charge may not be stable. HSE06 often makes so wide a gap too narrow, by a few tenths of an eV or, in the widest, by over 2 eV, so levels may lie further from one edge or both than is given, and one just inside the true gap may be missed."], "on DD-RSH-CAM": ["Our DFT code then relaxed the perfect cell and five of the defect's structures in DD-RSH-CAM, on the same lattice. The perfect cell's atoms moved by up to 0.02 Å, which gained 0.08 eV, and the defect's structures were given the same moves beforehand. The valence-band top and the gap of 8.08 eV are DD-RSH-CAM's by our DFT code for the crystal's own cell, whose atoms were relaxed likewise, but on a k-mesh and with its symmetry kept. That widened the gap by 0.01 eV. DD-RSH-CAM's share of exact exchange falls from 100% at short range to 29% at long range, which is the inverse of the crystal's electronic permittivity, and is half way between at 0.3 Å.", "At each structure's end our DFT code searched for a lower electronic state, with the net spin free. The atoms were held in that search, so it can miss a state that is lower only once they have moved. At a charge of +3 the state that counts is that search's, with opposed moments and no net spin, and lies 2.20 eV below the state with no net spin from which the search began, which is part of its gain on relaxing.", "As the Fermi level rises through the gap, the defect's charge goes from +3 to +1, then 0, then −1. (+3/+1) lies 0.67 eV above the valence-band top and 7.41 eV below the conduction-band bottom. It takes more than one electron at once (negative U), and there the charge +2 lies 0.50 eV higher. (+1/0) lies 1.96 eV above the valence-band top and 6.12 eV below the conduction-band bottom. (0/−1) lies 6.74 eV above the valence-band top and 1.34 eV below the conduction-band bottom.", "Counting from the valence-band top, the study from r²SCAN's energies, in HSE06's gap of 6.3 eV, has (+3/+2) at 0.05 eV; (+2/+1) at 0.91 eV; (+1/0) at 2.05 eV; (0/−1) at 6.09 eV. That puts (+3/+2) 6.21 eV, (+2/+1) 5.34 eV, (+1/0) 4.20 eV and (0/−1) 0.17 eV below HSE06's conduction-band bottom.", "At a charge of +3, it has 6 O at 1.80 to 2.05 Å, where Al had 6 O at 1.92 Å. At a charge of +1, with two unpaired electrons and 96% of the atoms' spin on one Cr, it has 6 O at 1.90 to 1.92 Å, where Al had 6 O at 1.92 Å. At a charge of 0, with three unpaired electrons and 93% of the atoms' spin on one Cr, it has 6 O at 1.98 Å, where Al had 6 O at 1.92 Å. At a charge of −1, with four unpaired electrons and 91% of the atoms' spin on one Cr, it has 6 O at 2.04 to 2.20 Å, where Al had 6 O at 1.92 Å.", "The defect's own relaxation in DD-RSH-CAM gained 2.52 eV at +3, 0.10 eV at +2, 0.03 eV at +1, 0.01 eV at 0 and 0.05 eV at −1.", "At a charge of +1 the defect can capture an electron from the conduction-band bottom, which frees 6.12 eV. The atoms then move, by 1.3 amu^½ Å in mass-weighted distance, and give 1.12 eV to phonons, so the emission peaks at 5.00 eV. Of that relaxation, 0.44 eV is the correction for the cell's size, mostly for the ions' polarisation beyond it. The motion and its forces are only those within the cell. By the forces that set off that motion, the phonons' mean energy is 90 meV, and so the Huang–Rhys factor is 12. That makes the band 0.75 eV wide at half its height in the cold, and 0.77 eV at 300 K. The two states' parabolas cross 5.6 eV up, which is the classical barrier to capture without light. Any error in DD-RSH-CAM's gap passes into these energies. Stiff modes rule the phonons' mean energy, so the Huang–Rhys factor is a lower bound. This isn't the light of a transition within Cr's own d or f shells, which wasn't calculated. This hybrid's light, as it's calculated here, wasn't checked against measurement.", "At a charge of +1 and −1 at least one starting structure didn't settle, or moved atoms too far out for this cell, and is left out. Where Cr has a partly filled d or f shell, its levels are less sure, since its starting structures and spins come from semilocal functionals, and a hybrid too can misplace such a shell.", "In the study in r²SCAN, the last hole at a charge of +3 is bound hardly more deeply, if at all, than one that traps itself in the perfect crystal, which gains 0.66 eV with its self-interaction avoided. So it may belong or pass to the host, and that charge may not be stable. In the study in r²SCAN, the last electron at a charge of −1 is bound hardly more deeply, if at all, than one that traps itself in the perfect crystal, which gains perhaps 0.25 eV with its self-interaction avoided. So it may belong or pass to the host, and that charge may not be stable. In our tests on oxides of Zn, Cd or main-group metals, DD-RSH-CAM's gap was usually wider than the measured one, in nine of them by 0.7 eV on average. So this gap may be too wide, and levels may lie nearer one edge or both than is given.", "The search can miss holes that are trapped on separate anions, and the hybrid was given a further start for them only where its notes say so, on one choice of atoms. So a state with several holes may lie lower than any here, by some tenths of an eV or more, which would move or add levels on the valence band's side."]}, "run_times": ["HSE06 single point, with a search for lower states, in our DFT code, 2 runs (80 atoms): 205 to 527 s each on 8 vCPUs (AMD EPYC, Intel Xeon).", "HSE06 relaxation, with a search for lower states, in our DFT code, 7 runs (80 atoms): 130 to 2,998 s each on 8 vCPUs (AMD EPYC, Intel Xeon).", "HSE06 band edges of the host in our DFT code (80 atoms): 66 s on 16 vCPUs (AMD EPYC).", "HSE06 relaxation of the host's own cell in our DFT code (80 atoms): 94 s on 8 vCPUs (AMD EPYC).", "HSE06 band edges of the host in our DFT code (80 atoms): 434 s on 8 vCPUs (Intel Xeon).", "DD-RSH-CAM single point, with a search for lower states, in our DFT code, 2 runs (80 atoms): 325 to 896 s each on 8 vCPUs (AMD EPYC, Intel Xeon).", "DD-RSH-CAM relaxation, with a search for lower states, in our DFT code, 6 runs (80 atoms): 237 to 13,143 s each on 8 vCPUs (AMD EPYC, Intel Xeon).", "DD-RSH-CAM band edges of the host in our DFT code (80 atoms): 80 s on 16 vCPUs (AMD EPYC).", "DD-RSH-CAM relaxation of the host's own cell in our DFT code (80 atoms): 570 s on 8 vCPUs (Intel Xeon).", "DD-RSH-CAM band edges of the host in our DFT code (80 atoms): 540 s on 8 vCPUs (Intel Xeon).", "HSE06 single point of a reference in our DFT code, 2 runs (1 to 2 atoms): 11 to 29 s each on 8 vCPUs (AMD EPYC).", "r²SCAN single point, with a search for lower states, in our DFT code, 6 runs (80 atoms): 51 to 351 s each on 8 vCPUs (Intel Xeon).", "r²SCAN single point of a reference in our DFT code, 2 runs (1 to 2 atoms): 3 to 8 s each on 8 vCPUs (AMD EPYC).", "G₀W₀ of the host in our DFT code (80 atoms): 156 s on 16 vCPUs (Intel Xeon).", "G₀W₀ of a doped supercell in our DFT code (80 atoms): 69 s on 16 vCPUs (Intel Xeon)."]}